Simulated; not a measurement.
{"formula": "K2CuUCl8", "space_group": "P2/m", "property": "Bader charges", "method": {"name": "r²SCAN+U (U = 1 eV on uranium), with Bader's analysis of the density", "program": "our DFT code", "known_error": "In our tests on over 100 crystals, our DFT code's and VASP's mean charges of an element differed by 0.01 e in the median, and by about 0.3 e at most, in perchlorates, where our DFT code's match a calculation with all the electrons."}, "notes": ["Sites are numbered by element in the order of the structure's list, and are given only where an element's atoms differ by 0.05 e or more.", "A Bader charge is not an oxidation state: in a salt it's usually smaller, and in an alloy it also counts how the atoms share the space.", "Our own script averages the atoms' charges, and gives any maximum of the density on a bond between two like atoms of a non-metal or metalloid to those atoms.", "The values leave out spin–orbit coupling.", "The remaining notes are on the crystal's structure and ground state.", "r²SCAN binds monovalent Cu in halides too weakly against divalent Cu and the metal, by 0.3 to 0.5 eV for each Cu atom in our tests against measurement. So it makes the real CuCl, CuBr and CuI unstable, and halides with less Cu too stable.", "The ground state's moments on uranium are the spins alone, without the orbital moments that spin–orbit coupling brings. The real moments on uranium, and their order, may be quite different, or they may vanish.", "The ground state's two gaps alone don't show whether spin–orbit coupling has inverted the bands.", "In our tests on UO₂, CeO₂ and CeF₃, the gap in r²SCAN+U was about 1 to 3 eV too narrow (against the measured gaps in Chen and Kaltsoyannis, J. Phys. Chem. C 126, 11426, 2022; Lukens et al., Chemical Science, 2023; and Itoh et al., Journal of Luminescence, 2009).", "r²SCAN+U can choose the wrong magnetic order, or give one to a crystal that really has none."], "caution": "The crystal's structure or ground state is in some doubt; see the notes after the results.", "structure": {"cell": {"a": 6.448, "b": 9.509, "c": 6.425, "beta": 97.61}, "sites": [["K", "2i", 0, 0.2289, 0], ["Cu", "1g", 0.5, 0, 0.5], ["U", "1h", 0.5, 0.5, 0.5], ["Cl", "2m", 0.2223, 0, 0.2831], ["Cl", "2n", 0.148, 0.5, 0.2615], ["Cl", "4o", 0.3707, 0.3034, 0.7197]], "relaxed_in": "r²SCAN+U (U = 1 eV on uranium)", "starting_structure": "a calculated one from the Alexandria database"}, "values": {"mean_charges_e": {"K": 0.88, "Cu": 0.7, "U": 2.53, "Cl": -0.62}, "charges_of_unlike_sites_e": {"Cl1": -0.69, "Cl2": -0.62, "Cl3": -0.59}, "mean_basin_volumes_Å3": {"K": 22.5, "Cu": 18.9, "U": 17.7, "Cl": 35.0}}, "ground_state": {"method": "r²SCAN+U", "program": "our DFT code", "energy_above_hull_meV_per_atom": 76, "magnetic_order": "ferromagnetic", "kind_of_order_is_decided_in_this_method": false}, "notes_on_the_results": {"notes": ["The basins leave out 7% of the cell, where the density is under 0.001 electrons per bohr³.", "The remaining notes are on the crystal's structure and ground state.", "The magnetic order is undecided, since the lowest states are too close to rank with confidence."]}, "run_times": {"this_property": ["Our DFT code, r²SCAN+U single point with Bader charges (12 atoms, 120 k-points, spin-polarised): 50 s on 16 vCPUs (Intel Xeon)."]}}